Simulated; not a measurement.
{"formula": "Y3Au3Bi4", "space_group": "I-43d", "property": "point defect", "of": {"defect": "Te on Bi's site"}, "method": {"name": "HSE06 supercell at one k-point, with the atoms held where r²SCAN+rVV10 left them after a search in PBEsol, and corrected for its size", "program": "VASP 6.6.1, with our DFT code for the band gap and the permittivities, and pydefect 0.10.1 for the correction"}, "notes": ["Charges from +1 to −1 were calculated, in a supercell of 60 atoms whose images lie 10.1 Å apart. There, at one mean-value k-point, away from Γ, VASP relaxed ten defect structures with PBEsol, and then, with r²SCAN+rVV10, the best at each charge that the defect held. A relaxation stops, often at its first step in the second functional, once it is predicted to gain under 4 meV more in the first or 8 meV in the second, and that gain is counted. One that runs out of steps may have up to 50 meV left. The size correction (after Kumagai and Oba) uses a static permittivity of 38.", "Only the nearest neighbours are listed, so longer bonds may be left out.", "A shallow level's depth isn't the hybrid's own, since the model takes its mass and permittivity from the study in r²SCAN.", "The remaining notes are on the crystal's structure and ground state.", "Without spin–orbit coupling, the gap in r²SCAN+rVV10 of a compound of Pb, Bi or Po can be far wider than the real one, as it is in PbTe and Bi₂Te₃.", "With spin–orbit coupling a gap in r²SCAN+rVV10 is usually too narrow, so it needn't be nearer the real one than the gap without."], "caution": "Some of these results are doubtful; see the notes after them.", "structure": {"cell": {"a": 10.061}, "sites": [["Y", "12a", 0.375, 0, 0.25], ["Au", "12b", 0.875, 0, 0.25], ["Bi", "16c", 0.0904, 0.0904, 0.0904]], "relaxed_in": "r²SCAN+rVV10", "starting_structure": "a calculated one from the Alexandria database"}, "values": {"host_band_gap_eV": 0.74, "stable_charges": [1, 0], "transition_levels": [{"charges": "+1/0", "above_valence_band_eV": 0.74, "below_conduction_band_eV": 0.0, "kind": "shallow donor"}]}, "ground_state": {"method": "r²SCAN+rVV10", "program": "our DFT code", "energy_above_hull_meV_per_atom": 0, "magnetic_order": "none"}, "notes_on_the_results": {"notes": ["VASP then ran HSE06 on two of the defect's structures and on the perfect cell, with the atoms held. Those are the states that were stable in r²SCAN or might become so, and the hybrid hasn't tested any other charge. The valence-band top is the perfect cell's highest level, moved by r²SCAN's step from its k-point to the true top, and the gap of 0.7 eV is HSE06's by our DFT code. These values leave out spin–orbit coupling, which narrows the ground state's gap by 0.18 eV.", "As the Fermi level rises through the gap, the defect's charge goes from +1 to 0. (+1/0) is shallow: no deeper state of its electron was found, and a hydrogen-like model with a calculated band mass of 0.19 free-electron masses binds it by under 0.01 eV. No negative state was found to be stable in the gap.", "Counting from the valence-band top, the study from r²SCAN+rVV10's energies, in the same gap, has (+1/0) shallow, under 0.01 eV from the conduction-band bottom by a hydrogen-like model.", "At a charge of +1, it has 3 Au at 2.81 to 2.84 Å and 6 Y at 3.42 to 3.56 Å, where Bi had 3 Au at 2.85 Å and 6 Y at 3.41 to 3.56 Å.", "In HSE06 some of the charge is in a band at a charge of 0, so that state is left out.", "At a charge of −1 the extra electrons spread widely from each of the search's usual starting structures that settled in PBEsol, whose conduction band lies too low. So four distorted starting structures were relaxed again at a k-point where that band lies 0.18 eV higher. None gave a settled structure with those electrons localised in the gap. A DX centre isn't ruled out.", "These further numbers aren't settled. A state at a charge of 0 isn't counted, since some of the charge is in a band. If it is counted, then by HSE06's own states, at +1 and 0, (+1/0) lies 0.39 eV inside the conduction band. The energy of so spread an electron depends on the cell. At its one k-point, the perfect crystal's lowest empty level lies 0.56 eV above the conduction-band bottom, and the electron gains up to 0.09 eV by exchange with itself.", "The remaining notes are on the crystal's structure and ground state.", "The ground state's band edges weren't searched for again with spin–orbit coupling, so its gap with that may be too wide."], "on_the_method": {"known_error": "Twenty donors' levels were 0.13 eV from measured ones on average, but the eight deeper than 0.1 eV were 0.3 off and the worst 1.2."}}, "run_times": {"this_property": ["Our DFT code, r²SCAN single point, 2 runs (20 atoms): 17 s (3×3×3 k-mesh) and 31 s (5×5×5 k-mesh) on 4 vCPUs (AMD EPYC).", "Our DFT code, r²SCAN single point with band energies, 3 runs (20 atoms, 4×4×4 k-mesh): from 13 s (bands at 20 k-points) to 18 s (bands at 19 k-points) on 16 vCPUs (AMD EPYC), summing to 47 s.", "Our DFT code, r²SCAN single point with band energies (20 atoms, 32 k-points, bands at 4 k-points): 23 s on 4 vCPUs (AMD EPYC).", "Our DFT code, HSE06 single point with band energies (20 atoms, 3×3×3 k-mesh, bands at 3 k-points): 2.8 min on 16 vCPUs (AMD EPYC).", "Our DFT code, r²SCAN DFPT Γ-point phonons, permittivity and Born charges with their ground state (20 atoms, 5×5×5 k-mesh, further k-points of its own for the field's response): 4.3 min on 16 vCPUs (AMD EPYC).", "pydefect, finite-size charge corrections, 10 runs: 2 to 3 s each on 4 vCPUs (AMD EPYC), summing to 27 s.", "Its runs, timed or not, include those on the perfect crystal, and the semilocal search for the defect's structures."]}}